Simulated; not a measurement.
{"formula": "SrCrN3", "space_group": "P2_1/m", "property": "Bader charges", "method": {"name": "r²SCAN, with Bader's analysis of the density", "program": "our DFT code", "known_error": "In our tests on over 100 crystals, our DFT code's and VASP's mean charges of an element differed by 0.01 e in the median, and by about 0.3 e at most, in perchlorates, where our DFT code's match a calculation with all the electrons."}, "notes": ["Sites are numbered by element in the order of the structure's list, and are given only where an element's atoms differ by 0.05 e or more.", "A Bader charge is not an oxidation state: in a salt it's usually smaller, and in an alloy it also counts how the atoms share the space.", "Our own script averages the atoms' charges, and gives any maximum of the density on a bond between two like atoms of a non-metal or metalloid to those atoms.", "Electrons between the atoms, as in an electride, count as an atom's unless the density has a maximum there.", "The remaining notes are on the crystal's structure and ground state.", "r²SCAN can give a metal moments that are too large, or that the real one lacks, and can choose the wrong order."], "caution": "The crystal's structure or ground state is in some doubt; see the notes after the results.", "values": {"mean_charges_e": {"Sr": 1.57, "Cr": 1.56, "N": -1.04}, "charges_of_unlike_sites_e": {"N1": -1.46, "N2": -0.88, "N3": -0.79}, "mean_basin_volumes_Å3": {"Sr": 17.5, "Cr": 9.0, "N": 14.0}}, "structure": {"cell": {"a": 4.095, "b": 5.594, "c": 6.178, "beta": 104.11}, "sites": [["Sr", "2e", 0.383, 0.25, 0.7352], ["Cr", "2e", 0.0919, 0.25, 0.182], ["N", "2a", 0, 0, 0], ["N", "2e", 0.5102, 0.25, 0.3395], ["N", "2e", 0.8339, 0.25, 0.3939]], "relaxed_in": "r²SCAN", "starting_structure": "a calculated one from the Alexandria database"}, "ground_state": {"method": "r²SCAN", "program": "our DFT code", "energy_above_hull_meV_per_atom": 116, "magnetic_order": "ferromagnetic"}, "notes_on_the_results": {"notes": ["The remaining notes are on the crystal's structure and ground state.", "The ground state's bands, in r²SCAN, touch or overlap only slightly, and that functional can close a real gap."]}, "run_times": {"this_property": ["Our DFT code, r²SCAN single point with Bader charges (10 atoms, 768 k-points, spin-polarised): 57 s on 16 vCPUs (AMD EPYC)."]}}